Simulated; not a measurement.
{"formula": "Si", "space_group": "Fd-3m", "property": "relaxed structure and ground state", "method": {"name": "r²SCANh", "program": "dft", "in_general": "The crystal is relaxed with density functional theory in a plane-wave PAW code, using r²SCANh, a hybrid of r²SCAN with a tenth of exact exchange, with spin. DFT starts from a learned potential's guess (PET-MAD or PET-OMat) where that lies near the starting structure, and from the starting structure too where the guess goes far. A few collinear magnetic orders are tried wherever a moment survives, and the relaxation keeps the starting symmetry unless such an order lowers it. All this is at 0 K, for perfectly ordered crystals, without zero-point energy, spin–orbit coupling, a Hubbard U or long-range dispersion forces. Here r²SCAN relaxes each crystal first and searches its magnetic orders. r²SCANh then relaxes it again on a coarser k-mesh, and its energy is corrected to the usual mesh by the change that r²SCAN shows between the two. That leaves an error of about 2 meV per atom in an insulator, and up to 20 in a metal. Where both functionals give a crystal no moments and a gap of over 0.15 eV, and r²SCAN shows that the coarser mesh displaces its structure, that is corrected in the same way."}, "structure": {"origin_choice": 2, "cell": {"a": 5.439}, "sites": [["Si", "8a", 0.125, 0.125, 0.125]], "relaxed_in": "r²SCANh", "starting_structure": "a measured one from the Crystallography Open Database", "before_relaxation": {"space_group": "Fd-3m", "origin_choice": 2, "cell": {"a": 5.431}, "sites": [["Si", "8a", 0.125, 0.125, 0.125]]}}, "values": {"volume_Å3_per_atom": 20.11, "density_g_per_cm3": 2.32, "formation_energy_eV_per_atom": 0.0, "band_gap_eV": 1.19, "least_direct_gap_eV": 3.24, "magnetic_order": "none"}, "measured": ["Measured at an unlisted temperature: a = 5.431 Å (Nyman et al., Journal of the American Chemical Society, 2009; COD 4104917). The relaxed volume is 0.4% larger."], "notes_on_the_results": {"notes": ["Relaxed Si: space group Fd-3m, 2 atoms in the primitive cell, 20.11 Å³ per atom, 2.32 g/cm³", "Neighbours: Si has 4 Si at 2.36 Å [tetrahedron].", "Formation energy: 0.000 eV per atom, from Si (space group Fd-3m).", "Magnetism: no moments.", "r²SCAN had relaxed the crystal to 20.17 Å³ per atom.", "Band gap (r²SCANh): 1.19 eV, indirect, from Γ to a point near k = (0.86, 0, 0). The least direct gap is 3.24 eV, at Γ. On this structure r²SCAN's gap is 0.77 eV, and its least direct gap is 2.74 eV. Here k is in the reciprocal axes of the conventional cell."]}, "run_times": {"this_calculation": ["r²SCAN single point, 4 runs (2 atoms): from 1 s (6×6×6 k-mesh, spin-polarised) to 2 s (6×6×6 k-mesh) on 4 vCPUs (Intel Xeon), summing to 5 s.", "r²SCAN relaxation (2 atoms, 432 k-points, 3 steps): 2 s on 4 vCPUs (Intel Xeon).", "r²SCANh relaxation (2 atoms, 6×6×6 k-mesh, 3 steps): 5 s on 16 vCPUs (Intel Xeon).", "r²SCAN single point with band energies, 2 runs (2 atoms, 8×8×8 k-mesh): 1 s (bands at 109 k-points) and 1 s (bands at 8 k-points) on 4 vCPUs (Intel Xeon).", "r²SCANh single point (2 atoms, 7×7×7 k-mesh): 3 s on 16 vCPUs (Intel Xeon).", "r²SCANh single point with band energies (2 atoms, 7×7×7 k-mesh, bands at 2 k-points): 4 s on 16 vCPUs (Intel Xeon).", "Together these used 3.8 vCPU-minutes."]}}